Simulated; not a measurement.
{"formula": "Rb2RhF6", "space_group": "P-3m1", "property": "band gap and magnetic moments under pressure", "method": {"name": "r²SCAN, from cells of slightly less and more volume with the shape and atoms relaxed, at 0 K", "program": "dft", "known_error": "In our tests of r²SCAN on nine mostly stiff crystals without moments, the gap's dE/d ln V was on average 1.0 eV from the measured one and its dE/dP 7 meV per GPa, though a soft crystal's error per GPa can be many times that, and those tests say nothing of a magnet's slopes."}, "notes": ["The remaining notes are on the crystal's structure and ground state.", "r²SCAN can choose the wrong magnetic order, or give one to a crystal that really has none."], "caution": "Some of these results are doubtful; see the notes after them.", "structure": {"cell": {"a": 5.913, "c": 4.778}, "sites": [["Rb", "2d", "1/3", "2/3", 0.2899], ["Rh", "1a", 0, 0, 0], ["F", "6i", 0.1562, 0.8438, 0.7771]], "relaxed_in": "r²SCAN", "starting_structure": "a calculated one from the Materials Project"}, "values": {"gap_slope_with_pressure_meV_per_GPa": -11.3, "gap_slope_with_log_volume_eV": 0.33, "least_direct_gap_slope_with_log_volume_eV": 0.2, "log_moment_slope_with_log_volume": 0.05, "hydrostatic_bulk_modulus_GPa": 29.3}, "ground_state": {"method": "r²SCAN", "program": "dft", "energy_above_hull_meV_per_atom": 0, "band_gap_eV": 0.48, "magnetic_order": "antiferromagnetic"}, "notes_on_the_results": {"notes": ["With 2% less and more volume (steps of 0.02 in ln V), and the shape and atoms relaxed, in the same magnetic order, the pressure changes by +0.62 and −0.55 GPa, which is a bulk modulus of 29.3 GPa. Each 1% of volume changes a by 0.26% and c by 0.48%.", "The r²SCAN gap changes by −7 meV when squeezed and by +7 meV when stretched, so dE/d ln V is 0.33 eV and dE/dP is −11.3 meV per GPa.", "The least direct gap changes by −4 meV when squeezed and by +4 meV when stretched, so its dE/d ln V is 0.20 eV and its dE/dP is −6.8 meV per GPa.", "The integral of the spin density's size, which is 0.12 μB per atom, changes by −0.09% when squeezed and by +0.09% when stretched, so d ln m/d ln V is 0.05.", "In this method a strain lowers the structure's energy, so it is mechanically unstable, and these results are for it with its symmetry kept.", "A slope of under 1 eV in the volume is within the method's error, so even its sign is unsure.", "The remaining notes are on the crystal's structure and ground state.", "Learned potentials relaxed some other structures of this formula and put them higher, and DFT didn't calculate them, so one may still be lower.", "Without a U, the gap in r²SCAN of a compound with moments on an open d shell can be several times too narrow.", "The ground state leaves out spin–orbit coupling, which is strong on Rh, and can change or remove the moments, and with them the order and any gap."]}, "run_times": {"this_property": ["r²SCAN relaxation in a fixed cell, 5 runs (18 atoms, 196 k-points, spin-polarised): from 13 s (1 step) to 17 s (4 steps) on 16 vCPUs (AMD EPYC), summing to 75 s.", "r²SCAN single point with band energies, 3 runs (18 atoms, 196 k-points, bands at 44 k-points, spin-polarised): 12 to 23 s each on 16 vCPUs (AMD EPYC), summing to 48 s.", "Together these used 33 vCPU-minutes."]}}